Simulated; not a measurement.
{"formula": "In2UBr2Cl4", "space_group": "C2/m", "property": "effective masses", "method": {"name": "r²SCAN+U without spin–orbit coupling or phonons, as the bare bands' conductivity masses, averaged over each edge's carriers at 300 K", "program": "The DFT code and BoltzTraP2 26.3.1"}, "notes": ["A carrier's mass is the harmonic mean over directions.", "The distance to the next band is the least at one k-point, among the states within 0.1 eV of the edge.", "A density-of-states mass is that of one band with both spins which would hold as many carriers.", "The moments are held in their order, which a real crystal may have lost at 300 K. Another order, even of nearly the same energy, can halve or double a heavy mass.", "Values are capped at 50 mₑ. A heavier mass is only rough, and the interpolation's noise can make it far too light.", "These masses can depend strongly on the U, and with the same U two codes differed by a quarter in one of our tests. Real carriers in such a crystal may hop as small polarons, which are left out.", "In reality an actinide's 5f bands are much changed by spin–orbit coupling and by correlation, which are left out, so the figures for any edge that is made of them are only a rough guide.", "Coordinates of k are in the reciprocal axes of the conventional cell.", "The remaining notes are on the crystal's structure and ground state.", "The ground state's moments on uranium are the spins alone, without the orbital moments that spin–orbit coupling brings. The real moments on uranium, and their order, may be quite different, or they may vanish.", "In our tests on UO₂, CeO₂ and CeF₃, the gap in r²SCAN+U was about 1 to 3 eV too narrow (against the measured gaps in Chen and Kaltsoyannis, J. Phys. Chem. C 126, 11426, 2022; Lukens et al., Chemical Science, 2023; and Itoh et al., Journal of Luminescence, 2009).", "r²SCAN+U can choose the wrong magnetic order, or give one to a crystal that really has none."], "caution": "Some of these results are doubtful; see the notes after them.", "structure": {"cell": {"a": 12.887, "b": 7.217, "c": 6.783, "beta": 95.12}, "sites": [["In", "4i", 0.2991, 0, 0.7522], ["U", "2a", 0, 0, 0], ["Br", "4i", 0.1385, 0, 0.3405], ["Cl", "8j", 0.1201, 0.2507, 0.8525]], "relaxed_in": "r²SCAN+U (U = 1 eV on uranium)", "starting_structure": "a calculated one from the Alexandria database"}, "values": {"electron_mass_mₑ": 29, "electron_masses_by_direction_mₑ": {"along b": 17, "at 23° from the normal to the ab plane": 31, "at 4° from [10−1]": "over 50"}, "electron_density_of_states_mass_mₑ": 16, "effective_density_of_conduction_states_at_300_K_per_cm3": 1.6e+21, "conduction_bottom_at": "zone-boundary point k = (0.5, 0.5, −0.5)", "distance_to_the_next_conduction_band_of_its_spin_eV": 0.0, "distance_to_the_conduction_bottom_of_the_other_spin_eV": 0.93, "hole_mass_mₑ": 5.3, "hole_masses_by_direction_mₑ": {"at 17° from the normal to the ab plane": 2.9, "along b": 7.8, "at 17° from a": 11}, "hole_density_of_states_mass_mₑ": 5.3, "effective_density_of_valence_states_at_300_K_per_cm3": 3.1e+20, "valence_top_at": "near k = (1, 0.33, 0)", "distance_to_the_next_valence_band_of_its_spin_eV": 0.01, "distance_to_the_valence_top_of_the_other_spin_eV": 0.27}, "ground_state": {"method": "r²SCAN+U", "program": "dft", "energy_above_hull_meV_per_atom": 79, "magnetic_order": "ferromagnetic", "kind_of_order_is_decided_in_this_method": false}, "notes_on_the_results": {"notes": ["Electrons, whose edge lies at the zone-boundary point k = (0.5, 0.5, −0.5): 16.7 mₑ along b, 31.2 at 23° from the normal to the ab plane and 93 at 4° from [10−1], with a harmonic mean of 29.2. Their density-of-states mass, that of one band with both spins which would hold as many carriers as all their valleys do, is 15.7 mₑ. At the edge's own wavevector, the next band of its spin lies 0.04 eV higher. Among the states within 0.1 eV of the edge, that vertical distance falls to zero. The other spin's edge lies about 0.93 eV higher.", "HSE06 puts the valence top at zone-boundary point k = (0.5, 0.5, 0), so the holes' masses may differ from these.", "The gap of these bands, 1.80 eV, is well under HSE06's, 3.02, so their edges may be other states than the real ones, or have other shapes.", "A check of the slopes at some points suggests that the interpolation makes the electrons about 9% too heavy.", "The remaining notes are on the crystal's structure and ground state.", "The magnetic order is undecided, since the lowest states are too close to rank with confidence."], "on_the_method": {"known_error": "We have no test on magnets or on bands as narrow as its electrons' and holes', whose masses depend strongly on the functional and the U, and whose real carriers often hop as small polarons."}}, "run_times": {"this_property": ["r²SCAN+U single point with band energies, 6 runs (9 atoms, 144 k-points, spin-polarised): from 32 s (bands at 1 k-point) to 2.0 min (bands at 320 k-points) on 16 vCPUs, summing to 6.1 min.", "BoltzTraP2, band interpolation and Boltzmann transport (9 atoms, 7 bands, 308 irreducible k-points): 5 s on 4 vCPUs (Intel Xeon).", "Together these used 98 vCPU-minutes."]}}